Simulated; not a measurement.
{"compound": "Cr(C8H10)(CO)3", "formula": "C11H10CrO3", "g_per_mol": 242.2, "ligands_with_charges_guessed_from_their_bond_lengths": {"C8H10": "Cc1cccc(C)c1, bound by 6 C", "CO": "[C-]#[O+], bound by 1 C"}, "crystal": "The start is a measured structure (at 100 K, Zeller et al., 2004, doi:10.1107/S1600536804005902; COD 2203490). As it's used here, it's in P2_1/m and is made of molecules, with 2 C11H10CrO3 in a primitive cell.", "method": "Plane-wave PAW DFT in VASP 6.6.1, at 520 eV, without spin–orbit coupling. rev-vdW-DF2 relaxed the crystal, with its cell and in its starting symmetry unless a mode at Γ proved clearly unstable, and the free molecule. r²SCAN-D4, r²SCAN+rVV10 and, in all but the dearest crystals, PBE0-D4 are single points on those structures. The compound is taken to stay this crystal and to evaporate whole: melting, other crystal forms, the loss of a ligand and decomposition weren't calculated, so a value doesn't show that it can be sublimed. Each molecule is in a cube that keeps it over 9 Å from its images, with a dipole correction. The crystal's k-mesh is 3×3×2 for its energies, in a primitive cell of 6.1×6.7×12.8 Å. PBE0's exact exchange is cut off at 7 Å in both phases. No larger or smaller molecule was tried in the vapour. Every method shares rev-vdW-DF2's harmonic vibrations. The crystal has no thermal expansion or disorder, which overstates the entropy of sublimation and the pressure. The gas is ideal, with one conformer and any mirror image. Above its melting point the real pressure is the liquid's, which is lower. The vibrations come from finite differences, of 0.015 Å in the gas and 0.015 Å in the crystal, in a cell of 200 atoms at one k-point, with Phonopy and no dipole–dipole correction. Imaginary modes count as real, and none as under 8 cm⁻¹. By our own approximation, each group that can turn has a weak further spring, so that its entropy tends to a free rotor's and doesn't grow without limit.", "known_errors": ["In a check against measurements, rev-vdW-DF2 met our marks for enthalpies and temperatures, but missed our mark for changes between like compounds. They're mostly halides, carbonyls, cyclopentadienyls and β-diketonates, with no amide or alkoxide. Some vibrations, single points and gases' shapes were redone after its first scores.", "On 69 measured crystals the enthalpy's mean error was 13% in rev-vdW-DF2, 13% in r²SCAN-D4, 19% in r²SCAN+rVV10 and 11% in PBE0-D4, with biases of +8%, +3%, +17% and +3%. Part of that is the measurements', as two of one compound differ by 13% on average, in the 39 that have several. In rev-vdW-DF2 the change between 92 like pairs was off by 14 kJ/mol (81% of its mean size), with the right sign in 40 of the 53 changes of 10 kJ/mol or more.", "On 29, the kelvins at which a measured pressure is reached were off by 8%, 12%, 8% and 12%, in that order of methods, and the pressures by a mean 1.0, 1.6, 1.0 and 1.7 powers of ten. For the 16 metal-organics, hypothetical packings included, log10 of the calculated pressure over the measured one averaged +1.2, +1.9, +0.1 and +2.4, and 9 M(acac)3's entropies of sublimation were 12 to 20% too high, which r²SCAN+rVV10's high enthalpies offset.", "Hypothetical packings were off by 24% in 25 enthalpies and 15% in 6 temperatures, in rev-vdW-DF2. The worst temperature, ZrBr4's, was off by -44%.", "A second DFT program, our DFT code, repeated 44 early crystals' static energies on the same structures. It differed by a mean 1.5% in r²SCAN+rVV10, but was always lower in rev-vdW-DF2: by 4 to 7% for compounds with carbon, and by up to 18% for halides.", "In small crystals, 680 eV (six tested) or finer grids (five) moved the static energies by 0.6% at most. Another 3 Å on the least vacuum and the mesh's least repeat (eleven) moved them by up to 0.3%, or 2% in SbI3. A larger cell for the vibrations moved six crystals' entropies by up to 1.6%, and their lowest optical modes by up to 7%, but in 39 whose first cell had forces of over 0.04 eV/Å it moved the entropy by up to 6%, and in 17 of those a low mode by 10 to 58%. ", "For a random 30 early molecules of over 35 atoms, a longer search of the gas's shapes, from another seed, gained at most 0.6 kJ/mol (0.3% of the static energy). "], "spin": {"net_unpaired_electrons": "0", "about": "No other spin of the crystal's own molecule was calculated."}, "sublimation": [{"change": "Cr(C8H10)(CO)3, crystal → Cr(C8H10)(CO)3, gas", "static_energy_kJ_per_mol": {"rev-vdW-DF2": 106.4, "r²SCAN-D4": 102.2, "r²SCAN+rVV10": 112.5, "PBE0-D4": 101.0, "range": "11.5 kJ/mol, 11% of their mean size"}, "enthalpy_at_298_K_kJ_per_mol": {"rev-vdW-DF2": 100.4, "r²SCAN-D4": 96.2, "r²SCAN+rVV10": 106.5, "PBE0-D4": 95.0, "range": "11.5 kJ/mol, 12% of their mean size"}, "entropy_at_298_K_and_1_bar_J_per_mol_K": 208, "zero_point_change_kJ_per_mol": -3.8}], "vapour_pressure_over_the_crystal": {"°C": [25, 50, 100, 150], "log10_Pa": {"r²SCAN-D4": [-1.0, 2.4, 4.0], "r²SCAN+rVV10": [-2.8, -1.3, 1.0, 2.7], "PBE0-D4": [-0.8, 0.5, 2.6, 4.1]}, "K_at_which_it_is_133_Pa_(1_Torr)": {"rev-vdW-DF2": 382, "r²SCAN-D4": 366, "r²SCAN+rVV10": 405, "PBE0-D4": 361, "range": "44 K, 12% of their mean size"}}, "parts_of_the_first_static_energy_kJ_per_mol": {"parting_the_rigid_molecules_in_rev-vdW-DF2": 109.1, "their_relaxing_in_the_gas_in_rev-vdW-DF2": -2.7, "the_D4_term_of_r²SCAN-D4": 53.6, "the_D4_term_of_PBE0-D4": 89.0}, "in_rev-vdW-DF2": {"mean_bonds_Å": {"measured": {"Cr–C": 2.094}, "relaxed_crystal": {"Cr–C": 2.095}, "gas": {"Cr–C": 2.086}}, "crystal": {"density_g_per_cm3": 1.564, "short_contacts_between_molecules_Å": {"C···H": 2.58, "O···H": 2.34, "O···C": 3.19, "Cr···C": 4.18}, "lowest_optical_modes_at_Γ_cm-1": "31 32 36 38 42 47 64 68 74 77 86 92", "space_group": "P2_1/m", "hall_symbol": "-P 2yb", "cell_Å_and_degrees": [6.057, 12.752, 6.748, 90.0, 99.478, 90.0], "fractional_sites": "Cr 0.0675 0.2500 0.5042; O 0.3522 0.0907 0.3397; O 0.7445 0.2500 0.1164; C 0.2368 0.1523 0.4036; C 0.8732 0.2500 0.2670; C 0.2263 0.0510 0.8334; C 0.7649 0.2500 0.6474; C 0.8760 0.1535 0.6935; C 0.2151 0.2500 0.8318; C 0.1046 0.1527 0.7848; H 0.2049 0.0249 0.9849; H 0.4068 0.0596 0.8334; H 0.1615 0.9889 0.7260; H 0.5914 0.2500 0.5715; H 0.7884 0.0800 0.6521; H 0.3917 0.2500 0.9002"}, "gas": {"Cr(C8H10)(CO)3": {"search": "The learned potential OrbMol-v2 relaxed 32 shaken starts, with any groups turned, and no other isomer tried. DFT relaxed the shape that it has in the crystal's start, and the potential's lowest. They ended within 0.3 kJ/mol. One ring was then turned halfway to its next atom and it was relaxed again, which gained under 0.3 kJ/mol, if anything.", "ligand_atoms_at_bonding_distance": "Cr has 9 C", "dipole_D": 6.31, "symmetry_within_0.3_Å": {"symmetry_number": 1}, "lowest_modes_cm-1": "12i 80 81 95 100 106 139 140 185 198 254 324", "structure_Å": "Cr -0.146 -0.059 -0.247; O 2.029 -1.005 -2.086; O -0.116 2.583 -1.671; O -2.147 -1.021 -2.267; C 1.177 -0.632 -1.374; C -0.126 1.549 -1.122; C -1.365 -0.645 -1.481; C 2.352 -1.718 1.343; C -0.238 2.614 1.844; C -1.412 -0.992 1.277; C -0.186 -1.696 1.249; C -1.442 0.406 1.491; C 1.002 0.415 1.590; C 1.039 -0.990 1.383; C -0.226 1.127 1.628; H 2.631 -2.038 2.360; H 3.154 -1.074 0.957; H 2.292 -2.614 0.710; H -0.280 2.833 2.923; H 0.669 3.083 1.437; H -1.111 3.080 1.368; H -2.346 -1.530 1.110; H -0.174 -2.769 1.055; H -2.392 0.942 1.484; H 1.941 0.968 1.663"}}}, "doubts": ["Some of these results are doubtful; see the notes after them."], "notes_on_the_results": {"doubts": ["Free Cr(C8H10)(CO)3 has 1 mode under 15 cm⁻¹ in size. Unless it's only a group's turning, such a mode swings too far in the harmonic model, and each may overstate the pressure two to four times."]}, "run_times": ["r²SCAN single point on a molecule, to choose its spin, in VASP (25 atoms): 70 s on 16 vCPUs (Intel Xeon).", "rev-vdW-DF2 relaxation of a crystal and its cell in VASP (50 atoms): 939 s on 16 vCPUs (AMD EPYC).", "rev-vdW-DF2 force constants of a crystal by finite differences in VASP, 3 runs (200 atoms): 4,473 to 4,828 s each on 16 vCPUs (AMD EPYC).", "phonons and free energies from the force constants, in Phonopy (50 atoms): 3 s on 4 vCPUs (AMD EPYC).", "single points on a crystal, up to r²SCAN+rVV10, in VASP (50 atoms): 293 s on 16 vCPUs (AMD EPYC).", "single points on a crystal, up to PBE0, in VASP (50 atoms): 4,616 s on 16 vCPUs (AMD EPYC).", "rev-vdW-DF2 single point on a molecule in its crystal's shape, in VASP (25 atoms): 132 s on 16 vCPUs (AMD EPYC).", "a search of a molecule's shapes, with the learned potential OrbMol-v2 (25 atoms): 96 s on 8 vCPUs (Intel Xeon).", "rev-vdW-DF2 relaxation of a molecule in VASP, 3 runs (25 atoms): 1,105 to 1,809 s each on 16 vCPUs (AMD EPYC).", "rev-vdW-DF2 force constants of a molecule by finite differences in VASP, 2 runs (25 atoms): 1,841 to 1,960 s each on 16 vCPUs (AMD EPYC).", "single points on a molecule, up to r²SCAN+rVV10, in VASP (25 atoms): 346 s on 16 vCPUs (Intel Xeon).", "single points on a molecule, up to PBE0, in VASP (25 atoms): 201 s on 16 vCPUs (AMD EPYC)."]}